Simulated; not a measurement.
{"formula": "CsPb2Br5", "space_group": "I4/mcm", "property": "the elastic constants, and the bulk, shear and Young's moduli", "method": {"name": "small strains, starting from the crystal as relaxed in PBE+D3", "program": "our DFT code", "run_in": "PBE+D3", "as_run": ["Our DFT code strained the relaxed crystal, in PBE+D3."], "by_quantity": ["bulk modulus: PBE+D3, Hill's mean"], "in_general": "The cell is strained slightly along each independent direction, its atoms are relaxed, and the elastic constants are read from the stresses, in the ground state's own method and magnetic order. The moduli are Hill's means for a dense polycrystal at 0 K. They say how a perfect crystal gives at first, and nothing of when it yields or breaks. Our DFT code, VASP or ABINIT gives the forces and stresses, and our own scripts fit the constants to them. Outside our DFT code they also relax the atoms, and they correct VASP's stress for its cutoff."}, "notes": ["Our DFT code strained the relaxed crystal, in PBE+D3."], "structure": {"cell": {"a": 8.476, "c": 15.157}, "sites": [["Cs", "4a", 0, 0, 0.25], ["Pb", "8h", 0.1646, 0.6646, 0], ["Br", "4c", 0, 0, 0], ["Br", "16l", 0.1517, 0.6517, 0.3703]], "relaxed_in": "PBE+D3", "starting_structure": "a calculated one from the Materials Project"}, "values": {"bulk_modulus_in_GPa": 16, "shear_modulus_in_GPa": 10, "Young's_modulus_in_GPa": 24}, "notes_on_the_results": {"notes": ["Elastic constants in GPa (atoms relaxed under strains of about 1%, x along a and y in the plane of a and b): C₁₁ = 34.6, C₁₂ = 20.5, C₁₃ = 8.6, C₃₃ = 16.5, C₄₄ = 9.4, C₆₆ = 16.5.", "A polycrystal, by Hill's mean: bulk modulus 16.0 GPa, shear modulus 9.6 GPa, Young's modulus 24.0 GPa, Poisson's ratio 0.25."]}, "run_times": {"this_calculation": ["Our DFT code, PBE+D3 relaxation in a fixed cell for the elastic constants, 2 runs (16 atoms, 32 k-points, 4 steps): 7 to 17 s each on 16 vCPUs.", "Our DFT code, PBE+D3 relaxation in a fixed cell for the elastic constants, 3 runs (16 atoms, 32 k-points): from 10 s (1 step) to 25 s (4 steps) on 4 vCPUs (AMD EPYC), summing to 60 s.", "Together these used 10 vCPU-minutes."]}}